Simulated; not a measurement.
{"formula": "LaCu4Au", "space_group": "F-43m", "property": "orbital make-up of the electronic states", "method": {"name": "r²SCAN, with Löwdin's projections of the states", "program": "our DFT code", "known_error": "In our tests on 61 crystals, our DFT code and VASP agreed within 0.05 eV on a centre and 1 point on a share nine times in ten, but another choice of orbitals often changes a share by 10 to 60% of itself, and typically moves a centre by 0.1 eV, or by 0.3 for an early metal's d and 0.7 for a metal's p."}, "notes": ["Our DFT code projects the states on free atoms' orbitals, made orthogonal by Löwdin's method, and our own script averages over energy, so counts and shares are approximate.", "A shell's centre is the mean energy of the middle 80% of its filled states, over all its element's atoms, and its marks are the means around their 10% and 90% points. Its count includes its share of the bonds, so a formally empty shell has one too.", "Energies are from the Fermi level, and states are counted down to −12 eV, or −17 for La 5d. A shell may have gaps between its marks, so its centre is a mean and needn't be a level. Weight in a distant band can pull a mark far out, and the centre too.", "Densities of states are of both spins, and are converged to about 5%, except beside narrow peaks and in dips. Those at the Fermi level are averaged over about 0.1 eV, so beside a steep edge they take in its tail.", "The d shell of La is wide enough to take in part of the neighbours' states, so its weight in the filled states and at the Fermi level can be too high.", "The f shell of La is empty in the free atom, so its count is mixed in from other states, and its weight in the filled states and at the Fermi level depends much on the projection.", "These states are calculated without spin–orbit coupling, which would split Au 5d."], "caution": "Some of these results are doubtful; see the notes after them.", "structure": {"cell": {"a": 7.24}, "sites": [["La", "4a", 0, 0, 0], ["Cu", "16e", 0.623, 0.623, 0.623], ["Au", "4c", 0.25, 0.25, 0.25]], "relaxed_in": "r²SCAN", "starting_structure": "a calculated one from the Alexandria database"}, "values": {"filled_shells": {"La 5d": {"electrons_per_atom": 2.9, "centre_eV": -2.9, "lower_mark_eV": -5.7, "upper_mark_eV": -0.2}, "La 4f": {"electrons_per_atom": 0.2, "centre_eV": -2.54, "lower_mark_eV": -5.0, "upper_mark_eV": -0.2}, "Cu 3d": {"electrons_per_atom": 9.7, "centre_eV": -2.99, "lower_mark_eV": -4.2, "upper_mark_eV": -2.1}, "Au 5d": {"electrons_per_atom": 9.6, "centre_eV": -4.68, "lower_mark_eV": -5.5, "upper_mark_eV": -2.8}}, "states_at_the_fermi_level_per_eV_per_atom": 0.4, "mean_states_per_eV_per_atom_in_ranges_from_the_fermi_level": {"−1.5 to 0 eV": 0.31, "−0.3 to 0 eV": 0.66, "0 to 0.3 eV": 0.32, "0 to 1.5 eV": 0.22}, "shares_at_the_fermi_level_percent": {"La 5d": 29, "Cu 3d": 20, "La 4f": 3, "Au 5d": 2, "the rest": 46}, "states_at_the_fermi_level_per_eV_per_atom_of_its_element": {"La 5d": 0.71, "La 4f": 0.082, "Cu 3d": 0.12, "Au 5d": 0.039}}, "ground_state": {"method": "r²SCAN", "program": "our DFT code", "energy_above_hull_meV_per_atom": 46, "magnetic_order": "none"}, "notes_on_the_results": {"notes": ["Within 1.5 eV of the Fermi level the density of states, per eV and atom and averaged over about 0.1 eV, is highest (0.70) at −0.15 eV. It stays above half of that from −0.42 to +0.03 eV. Unaveraged, it is under 0.002, as in a gap or a very light band, from about +1.15 to +1.50 eV.", "The rest of the states lies in shells that aren't named, such as most elements' outer s, or in no orbital, as between the atoms. At the Fermi level it is so large that the named shells are a poor description. Most metals' empty p shells aren't projected on, so their neighbours' counts and shares take in part of that weight."]}, "run_times": {"this_property": ["Our DFT code, r²SCAN single point with density of states (6 atoms, 9×9×9 k-mesh, 16×16×16 k-mesh for the density of states): 44 s on 4 vCPUs (AMD EPYC)."]}}